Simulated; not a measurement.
{"formula": "Tl2MnI2Br2", "space_group": "C2/m", "property": "band gap", "method": {"name": "HSE06, without phonons or spin–orbit coupling, but for the values that name the coupling", "program": "dft", "known_error": "In our tests on 44 magnetic insulators of 3d metals, HSE06 missed the measured gap, mostly an edge of absorption, by 0.7 eV on average, and was usually too wide."}, "notes": ["Whether the gap is direct is judged in the zone of the magnetic cell, which is twice as large as the crystal's primitive cell and folds its bands.", "Excitations within a partly filled d shell can absorb light far below this gap.", "That is with the moments along c, and is only an estimate, since a magnet's band edges may be other states in the two methods.", "The remaining notes are on the crystal's structure and ground state.", "r²SCAN+U+rVV10 can choose the wrong magnetic order, or give one to a crystal that really has none."], "values": {"band_gap_eV": 3.33, "gap_type": "indirect", "least_direct_gap_eV": 3.38, "band_gap_with_spin_orbit_eV": 3.1, "sizes_of_the_largest_moments_within_atomic_spheres_μB": {"Mn": 4.51}}, "structure": {"cell": {"a": 15.901, "b": 4.323, "c": 8.271, "beta": 120.97}, "sites": [["Tl", "4i", 0.1438, 0, 0.6922], ["Mn", "2a", 0, 0, 0], ["I", "4i", 0.4683, 0, 0.7267], ["Br", "4i", 0.1872, 0, 0.1199]], "relaxed_in": "r²SCAN+U+rVV10 (U = 1.7 eV on Mn)", "starting_structure": "a calculated one from the Alexandria database"}, "ground_state": {"method": "r²SCAN+U+rVV10", "program": "dft", "energy_above_hull_meV_per_atom": 56, "band_gap_eV": 2.9, "band_gap_with_spin_orbit_eV": 2.66, "magnetic_order": "antiferromagnetic"}, "notes_on_the_results": {"notes": ["The gap with spin–orbit coupling is HSE06's, less the 0.23 eV that the coupling takes from the gap in r²SCAN+U+rVV10 on this structure."]}, "run_times": {"this_property": ["HSE06 single point with band energies (14 atoms, 18 k-points, bands at 9 k-points, spin-polarised): 86 s on 16 vCPUs (Intel Xeon).", "PBEsol+U single point (14 atoms, 8 k-points, spin-polarised): 11 s on 4 vCPUs (Intel Xeon).", "HSE06 single point (14 atoms, 18 k-points, spin-polarised): 37 s on 16 vCPUs (Intel Xeon).", "Together these used 34 vCPU-minutes."]}}